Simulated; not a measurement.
{"formula": "Tl2GeTe3O12", "space_group": "R-3m", "property": "relaxed structure and formation energy", "method": {"name": "r²SCAN", "program": "our DFT code", "known_error": "On oxides and halides in our tests, it missed measured formation enthalpies by 0.07 eV per atom and volumes by 1% on average. Its competing phases and elements may have used any of our builds. Put on one zero, their energies agreed within 0.13 meV per atom in nine of ten, but about one magnetic run in fifty ended in another state."}, "notes": ["A learned potential took the relaxation's first steps, and DFT finished it. No distortion of lower symmetry was looked for, except any that an order of spins or orbitals brings, so the crystal may be unstable against one.", "The values with spin–orbit coupling rest on a further run, with no atom moved. All the others leave it out. In our tests on six compounds, our DFT code and VASP differed by 0.01 eV per atom on average in the coupling's effect on the formation energy.", "The hull is built from a list of measured and predicted phases of these elements, in the same method. Most of those were relaxed by a learned potential and then loosely by DFT, which in a few left the potential's cell as it was.", "Without spin–orbit coupling, which lowers free atoms of Tl, Pb, Bi and Po, the cohesive energy is too high.", "A label such as O1 counts that element's sites, in the structure's order.", "Our list of phases has no other structure of this formula, so none was compared.", "The gap in r²SCAN is typically 20 to 30% too narrow, by our tests."], "values": {"formation_energy_eV_per_atom": -1.168, "energy_above_hull_meV_per_atom": 0, "cohesive_energy_eV_per_atom": 3.89, "band_gap_eV": 1.81, "gap_is_direct": false, "least_direct_gap_eV": 2.05, "density_g_per_cm3": 7.02, "volume_Å3_per_atom": 13.89, "magnetic_order": "none", "formation_energy_with_spin_orbit_eV_per_atom": -1.134, "band_gap_with_spin_orbit_eV": 1.82, "least_direct_gap_with_spin_orbit_eV": 2.06, "dimensions_of_bonding": 3, "is_polar": false, "nearest_neighbours_Å": {"Ge–O": 1.88, "Te–O": 1.88, "Tl–O": 2.98}, "neighbours": {"Tl": "9 O (3 at 2.98, 3 at 3.08 and 3 at 3.32 Å) [9 more O at 3.64 to 3.72 Å]", "Ge": "6 O at 1.88 Å [GeO₆ octahedron, angles 86 to 94°]", "Te": "6 O (2 at 1.88 and 4 at 1.94 Å) [TeO₆ octahedron, angles 86 to 94°]", "O1": "1 Te at 1.88 Å, 1 Ge at 1.88 Å (Te–O–Ge 137°) and 1 Tl at 2.98 Å", "O2": "2 Te at 1.94 Å (134° apart) and 2 Tl at 3.08 and 3.32 Å"}, "lowest_mixture_of_other_formulas": [{"formula": "TlTe2O6", "space_group": "C2/m", "share_of_atoms": 0.667, "formation_energy_eV_per_atom": -1.019, "structure_is_by_analogy": true}, {"formula": "GeO2", "space_group": "P4_2/mnm", "share_of_atoms": 0.167, "formation_energy_eV_per_atom": -1.818, "structure_is_from": "the Materials Project"}, {"formula": "Tl2TeO6", "space_group": "P321", "share_of_atoms": 0.167, "formation_energy_eV_per_atom": -0.948, "structure_is_from": "the Materials Project"}], "energy_above_that_mixture_meV_per_atom": -28}, "structure": {"cell": {"a": 7.155, "c": 16.916}, "sites": [["Tl", "6c", 0, 0, 0.3659], ["Ge", "3a", 0, 0, 0], ["Te", "9d", 0.5, 0, 0.5], ["O", "18h", 0.1285, 0.8715, 0.9406], ["O", "18h", 0.131, 0.869, 0.1947]], "relaxed_in": "r²SCAN", "before_relaxation": {"source": "a guess, made by putting other elements into another crystal's structure, and relaxing or resizing it with learned potentials", "space_group": "R-3m", "cell": {"a": 7.179, "c": 16.972}, "sites": [["Tl", "6c", 0, 0, 0.3649], ["Ge", "3a", 0, 0, 0], ["Te", "9d", 0.5, 0, 0.5], ["O", "18h", 0.128, 0.872, 0.9408], ["O", "18h", 0.1312, 0.8688, 0.1953]]}}, "notes_on_the_results": {"notes": ["Through its 9 O, Tl shares faces with 3 Te, edges with 3 Tl, and corners with 3 Ge and 6 Te. Through its 6 O, Ge shares corners with 6 Tl and 6 Te. Through its 6 O, Te shares faces with 2 Tl, and corners with 4 Tl, 2 Ge and 4 Te (Te–O–Te 134°).", "The formation energy is relative to hcp Tl, diamond Ge, trigonal Te and O₂ molecules.", "The relaxed crystal is itself among the listed phases, one built by analogy with a form of Tl₂TiTe₃O₁₂.", "No moments survive from a start with parallel spins.", "The band gap is indirect, from a point near k = (0.28, 0, 1.44) to Γ. The least direct gap lies at Γ. Here k is in the reciprocal axes of the conventional cell."]}, "run_times": {"relaxation_and_ground_state": ["The learned potential PET-MAD, first guess at the structure, which DFT may not use (18 atoms): 12 s on 4 vCPUs (Intel Xeon).", "Our DFT code, r²SCAN single point, 2 runs (18 atoms): 6 s (3×3×3 k-mesh) and 19 s (50 k-points, spin-polarised) on 4 vCPUs (AMD EPYC).", "Our DFT code, r²SCAN relaxation (18 atoms, 50 k-points, 6 steps): 25 s on 4 vCPUs (AMD EPYC).", "Our DFT code, r²SCAN relaxation (18 atoms, 196 k-points, 2 steps): 9 s on 16 vCPUs (AMD EPYC).", "Our DFT code, r²SCAN single point with band energies, 2 runs (18 atoms, 50 k-points): 8 s (bands at 14 k-points) and 13 s (bands at 33 k-points) on 4 vCPUs (AMD EPYC).", "Our DFT code, r²SCAN+SOC single point with band energies (18 atoms, 3×3×3 k-mesh, bands at 11 k-points): 8 s on 16 vCPUs (AMD EPYC).", "Together these used 10 vCPU-minutes."]}}